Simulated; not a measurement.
{"formula": "MgAg6Ga8", "space_group": "R-3", "property": "optical response and colour of a metal", "method": {"name": "r²SCAN", "program": "dft", "known_error": "In our tests on 21 metals, its reflectance near 633 nm missed the measured one by 4 percentage points in the median, but by 19 to 28 in copper, TiN and AuAl₂, and in an earlier test by 38 in VN."}, "notes": ["The spectrum is that of independent particles, without local fields or spin–orbit coupling. The free electrons' damping isn't calculated, but taken as 0.1 eV. The transitions between bands are smeared by 0.1 eV, and their lifetimes, which would smooth peaks and dips, are left out.", "A reflectance is a flat surface's at normal incidence, and the colour is that of its mirror reflection in daylight. They and ε are means over polarisations. The film is free-standing and has that mean ε, and the sunlight is AM1.5G. The sphere is far smaller than the wavelength, and a value for a range is a mean over photon energy.", "r²SCAN puts the filled d bands of Ag too high, so any transitions from them begin too low, in a true metal by some tenths of an eV.", "The lowest plasmon is taken as the first energy at which ε₁ rises through zero with an ε₂ under 2, or under 5 if that zero is sharp. The strongest peak of energy loss can lie far higher. Over 8 eV ε₁ often grazes zero, so the plasmon can be many eV wide, and another zero could have counted. Its energy hasn't been tested against measurement."], "values": {"unscreened_plasma_energy_of_free_electrons_eV": 5.52, "least_unscreened_plasma_energy_over_polarisations_eV": 4.6, "polarisation_of_plasmon_and_onset": "across c", "lowest_plasmon_eV": 11.48, "interband_onset_eV": null, "reflectance_percent": {"450 nm": 77, "550 nm": 76, "633 nm": 75, "650 nm": 75}, "permittivity_at_633_nm": {"ε1": -20, "ε2": 27}, "interband_ε2": {"0.5 eV": 144, "0.75 eV": 82, "1 eV": 67, "1.25 eV": 46, "1.5 eV": 37, "2 eV": 27, "3 eV": 10, "5 eV": 3.4}, "plasmonic_quality_−ε1/ε2_at_633_nm": 0.72, "colour_CIELAB": {"L*": 90, "a*": -1, "b*": -1, "C*": 1}, "sunlight_absorbed_by_an_opaque_piece_percent": 23, "daylight_through_a_10_nm_film_percent": 14, "width_of_hyperbolic_range_eV": 0.0, "absorption_of_a_small_sphere_in_water_um2_per_um3": {"400 to 700 nm": 8.6, "700 to 1350 nm": 2.4}, "mean_interband_ε2_from_800_to_2500_nm": 68}, "structure": {"cell": {"a": 7.6, "c": 16.188}, "sites": [["Mg", "3a", 0, 0, 0], ["Ag", "18f", 0.0429, 0.2449, 0.6411], ["Ga", "6c", 0, 0, 0.2279], ["Ga", "18f", 0.0078, 0.33, 0.1397]], "relaxed_in": "r²SCAN", "starting_structure": "a calculated one from the Alexandria database"}, "ground_state": {"method": "r²SCAN", "program": "dft", "energy_above_hull_meV_per_atom": 61, "magnetic_order": "none"}, "notes_on_the_results": {"notes": ["The free electrons' plasma energy is 5.52 eV (5.9 across c and 4.6 along c). The plasmon is given for light polarised across c, where the crystal conducts best. With the transitions between bands, the lowest plasmon lies at 11.48 eV, where that polarisation's ε₁ rises through zero and ε₂, with the free electrons' part, is 0.95.", "For light polarised across c, the ε₂ of the transitions between bands is already over 1 at 0.3 eV, the lowest energy that is looked at, so no onset is given. A clear window, in which it stays under 1 just above the plasmon, is looked for only where the plasmon lies under 5 eV.", "At 633 nm, by axis, ε is −26 + 23i across c and −7.1 + 35i along c. Depending on the polarisation, it reflects 79% across c and 66% along c, a contrast of 13 points.", "The absorption of a small sphere of it in water has no strong, clear peak between 0.5 and 5 eV, but rises to 153 μm² per μm³ by 5 eV. The sphere's plasmon needs ε₁ near −3.5 and a small ε₂."]}, "run_times": {"this_property": ["r²SCAN single point with independent-particle optics (15 atoms, 324 k-points, 194 bands, k·p interpolation between the k-points): 2.3 min on 16 vCPUs (Intel Xeon)."]}}